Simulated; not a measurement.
{"formula": "BaP10", "space_group": "Cmc2_1", "property": "point defect", "of": {"defect": "interstitial H"}, "method": {"name": "r²SCAN supercell at one k-point, searched from several starting structures in PBEsol, corrected for its size, and set against HSE06's band edges", "program": "VASP 6.6.1, with our DFT code for the band edges and the permittivity, and pydefect 0.10.1 for the correction", "known_error": "Hydrogen's levels were 0.07 eV from measured ones on average in eight semiconductors; formation energies were 0.5 eV off for Schottky and Frenkel pairs, nearly all in halides, and a like calculation of neutral oxygen vacancies was 0.8 eV off."}, "notes": ["Charges from +1 to −1 were calculated, in a supercell of 66 atoms whose images lie 11.7 Å apart. There, at one mean-value k-point, away from Γ, VASP relaxed twelve defect structures with PBEsol, and then, with r²SCAN, the best at each charge that the defect held. A relaxation stops, often at its first step in the second functional, once it is predicted to gain under 4 meV more in the first or 8 meV in the second, and that gain is counted. One that runs out of steps may have up to 50 meV left. The size correction (after Kumagai and Oba) uses a static permittivity of 10.1 to 14.3 by axis.", "Only its likeliest places were calculated, so a lower one may have been missed. Only the nearest neighbours are listed, so longer bonds may be left out.", "The remaining notes are on the crystal's structure and ground state.", "The gap in r²SCAN is typically 20 to 30% too narrow, by our tests."], "structure": {"cell": {"a": 6.485, "b": 12.864, "c": 12.119}, "sites": [["Ba", "4a", 0, 0.1868, 0], ["P", "4a", 0, 0.0682, 0.4482], ["P", "4a", 0, 0.0907, 0.726], ["P", "4a", 0, 0.1879, 0.5779], ["P", "4a", 0, 0.3901, 0.4005], ["P", "4a", 0, 0.4087, 0.2234], ["P", "4a", 0, 0.4471, 0.9404], ["P", "8b", 0.2453, 0.3746, 0.8409], ["P", "8b", 0.2496, 0.0228, 0.1906]], "relaxed_in": "r²SCAN", "starting_structure": "a calculated one from the Materials Project"}, "values": {"host_band_gap_eV": 1.95, "stable_charges": [1, -1], "transition_levels": [{"charges": "+1/-1", "above_valence_band_eV": 1.61, "below_conduction_band_eV": 0.33}], "formation_energy_with_fermi_level_at_valence_band_top_eV": {"+1": -0.2, "-1": 3.02}, "formation_energy_with_fermi_level_in_mid_gap_eV": 0.77, "growth_for_these_energies": {"favours_the_defect": "most", "chemical_potentials_from_elements_at_0_K_eV": {"H": -0.71}, "in_equilibrium_with": ["H₂ gas at 1000 K and 1 bar"]}}, "ground_state": {"method": "r²SCAN", "program": "our DFT code", "energy_above_hull_meV_per_atom": 0, "magnetic_order": "none"}, "notes_on_the_results": {"notes": ["Aligned by the mean electrostatic potential, HSE06's valence-band top lies 0.31 eV below r²SCAN's, and its conduction-band bottom 0.15 eV above r²SCAN's, whose gap is 1.49 eV with the supercell's settings. Unless it is said below, a deep level stays put while those edges move, so its depth changes by that edge's shift.", "The level (+1/−1) takes more than one electron at once (negative U), and there the charge 0 lies 0.25 eV higher by a hydrogen-like estimate.", "At a charge of +1, it has 1 P at 1.40 Å. At a charge of −1, it has 4 P at 2.01 to 2.14 Å.", "H₂ is taken as no richer than at 1000 K and 1 bar, and all else is at 0 K. With the Fermi level less than 0.20 eV above the valence-band top its energy is below zero, so it would form until it had pushed the Fermi level back."]}, "run_times": {"this_property": ["Our DFT code, r²SCAN single point (22 atoms, 24 k-points): 17 s on 4 vCPUs (Intel Xeon 6975P-C).", "Our DFT code, HSE06 single point with band energies (22 atoms, 75 k-points, bands at 5 k-points): 7.6 min on 32 vCPUs (Intel Xeon).", "Our DFT code, r²SCAN single point with band energies (22 atoms, 75 k-points, bands at 4 k-points): 14 s on 4 vCPUs (AMD EPYC 9R45).", "Our DFT code, r²SCAN DFPT Γ-point phonons, permittivity and Born charges with their ground state (22 atoms, 48 k-points, further k-points of its own for the field's response): 2.4 min on 16 vCPUs (AMD EPYC).", "pydefect, finite-size charge corrections, 12 runs: 2 to 3 s each on 4 vCPUs (AMD EPYC), summing to 29 s.", "Its runs, timed or not, include those on the perfect crystal, and any on an element, but not those behind its hull of competing phases."]}}